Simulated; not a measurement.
{"formula": "Ti6PdC4", "space_group": "Cmcm", "property": "orbital make-up of the electronic states", "method": {"name": "r²SCAN, with Löwdin's projections of the states", "program": "our DFT code", "known_error": "In our tests on 61 crystals, our DFT code and VASP agreed within 0.05 eV on a centre and 1 point on a share nine times in ten, but another choice of orbitals often changes a share by 10 to 60% of itself, and typically moves a centre by 0.1 eV, or by 0.3 for an early metal's d and 0.7 for a metal's p."}, "notes": ["Our DFT code projects the states on free atoms' orbitals, made orthogonal by Löwdin's method, and our own script averages over energy, so counts and shares are approximate.", "A shell's centre is the mean energy of the middle 80% of its filled states, over all its element's atoms, and its marks are the means around their 10% and 90% points. Its count includes its share of the bonds, so a formally empty shell has one too.", "Energies are from the Fermi level, and states are counted down to −12 eV, or −17 for Ti 3d and C 2p. A shell may have gaps between its marks, so its centre is a mean and needn't be a level. Weight in a distant band can pull a mark far out, and the centre too.", "Densities of states are of both spins, and are converged to about 5%, except beside narrow peaks and in dips. Those at the Fermi level are averaged over about 0.1 eV, so beside a steep edge they take in its tail.", "The rest of the states lies in shells that aren't named, such as most elements' outer s, or in no orbital, as between the atoms. Most metals' empty p shells aren't projected on, so their neighbours' counts and shares take in part of that weight."], "values": {"filled_shells": {"Ti 3d": {"electrons_per_atom": 2.8, "centre_eV": -2.54, "lower_mark_eV": null, "upper_mark_eV": -0.4}, "Pd 4d": {"electrons_per_atom": 9.1, "centre_eV": -4.11, "lower_mark_eV": -4.9, "upper_mark_eV": -2.9}, "C 2p": {"electrons_per_atom": 3.4, "centre_eV": -3.17, "lower_mark_eV": -4.9, "upper_mark_eV": -1.9}}, "states_at_the_fermi_level_per_eV_per_atom": 0.35, "mean_states_per_eV_per_atom_in_ranges_from_the_fermi_level": {"−1.5 to 0 eV": 0.41, "−0.3 to 0 eV": 0.36, "0 to 0.3 eV": 0.37, "0 to 1.5 eV": 0.47}, "shares_at_the_fermi_level_percent": {"Ti 3d": 76, "C 2p": 7, "Pd 4d": 5, "the rest": 12}, "states_at_the_fermi_level_per_eV_per_atom_of_its_element": {"Ti 3d": 0.49, "Pd 4d": 0.19, "C 2p": 0.069}}, "structure": {"cell": {"a": 3.097, "b": 10.343, "c": 16.453}, "sites": [["Ti", "4a", 0, 0, 0], ["Ti", "4c", 0, 0.1478, 0.25], ["Ti", "8f", 0, 0.2756, 0.5765], ["Ti", "8f", 0, 0.4625, 0.1479], ["Pd", "4c", 0, 0.837, 0.25], ["C", "8f", 0, 0.091, 0.1216], ["C", "8f", 0, 0.3612, 0.0394]], "relaxed_in": "r²SCAN", "starting_structure": "a calculated one from the Alexandria database"}, "ground_state": {"method": "r²SCAN", "program": "our DFT code", "energy_above_hull_meV_per_atom": 24, "magnetic_order": "none"}, "notes_on_the_results": {"notes": ["Part of Ti 3d lies far down, among the s bands, which pull its lower mark down to −6.8 eV, so that isn't given as a value.", "Within 1.5 eV of the Fermi level the density of states, per eV and atom and averaged over about 0.1 eV, is highest (0.75) at −0.45 eV. It stays above half of that from −1.03 to −0.18 eV. Within 1.5 eV of the Fermi level it is lowest (0.18) at −1.35 eV."]}, "run_times": {"this_property": ["Our DFT code, r²SCAN single point with density of states (22 atoms, 432 k-points, 1,936-point k-mesh for the density of states): 2.9 min on 16 vCPUs (Intel Xeon)."]}}